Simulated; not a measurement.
{"material": "amorphous SiO₂/largely crystalline HfO₂ with an oxide layer of 75% Lu and 25% La", "family": "dipole layers between amorphous silica and largely crystalline hafnia", "design": {"dopant": "La", "codopant": "Lu", "share": 75}, "added_cations_1e14_per_cm2": {"La": 1.81, "Lu": 5.44}, "method": "Learned potentials made this structure. NEP89 quenched the two films, and PET-MAD relaxed them, and then, with every mass set to 25 u, melted the middle of the stack at 5000 K, held it at 3200 K for 4.5 ps, cooled it to 1400 K in 9 ps and then to 100 K, and relaxed it. r²SCAN at 500 eV (PAW, Γ point, dipole correction) then relaxed it for up to 12 steps, towards 0.12 eV/Å. Atoms tagged 0 stayed where the potentials put them, and those tagged 2 moved as one body. The undoped stacks' and crystalline oxides' values were calculated beforehand in the DFT code, with the same PAW files. A threshold shift is the vacuum step of a blank, which is the same stack with a layer of HfO₂, less this stack's.", "check_against_measurements": "This method missed its check: for six elements, differences between mean shifts were 0.32 V off, where 0.25 was allowed and predicting no change gives 0.44. That supports a large change's direction, and not its size. The other quantities are unchecked. No measured shift was compared for Lu.", "limits": "There is no silicon channel, gate metal or fixed charge, and the layer was put at the interface by hand. The potentials have no explicit long-range electrostatics. PET-MAD's energies favour large dipoles more than r²SCAN's do, so it probably exaggerates differences between layers. The slab's free faces can set its gap. The melt's height is fixed by an assumed volume for each oxide, which the added thickness mostly repeats.", "note": "This is one small glass. Its step scatters from glass to glass by 0.6 to 1.2 V, depending on the layer, so only the mean of many is a prediction. A state's shares are as the DFT code divides it among the atoms, and another division would give other shares.", "zero_of_the_shifts": "The blank only adds HfO₂ to HfO₂, which should shift nothing, yet its vacuum step lies 0.26 ± 0.05 V from that of the stack with no layer, for an unknown cause. So the zero of these shifts is unsure by about that much, and those from the blank were mostly more negative than the measured ones.", "threshold_shift_of_all_cells_V": {"mean": -0.294, "standard_error": 0.073, "cells": 128, "mean_from_the_stack_with_no_layer": -0.029}, "r2SCAN": {"vacuum_step_hafnia_less_silica_eV": -1.716, "slab_gap_eV": 4.046, "highest_filled_state_shares": {"Si": 0.0, "O": 0.89, "Hf": 0.03, "Lu": 0.08, "La": 0.0}, "lowest_empty_state_shares": {"Si": 0.0, "O": 0.41, "Hf": 0.58, "Lu": 0.01, "La": 0.0}, "threshold_shift_V": 0.115, "largest_force_left_eV_per_angstrom": 0.09, "dopants": {"La": {"effective_coordination_number": 4.93, "oxygen_bond_angstrom": 2.381, "share_of_its_oxygens_on_Si": 0.42, "share_of_its_oxygens_on_Hf": 0.67}, "Lu": {"effective_coordination_number": 5.36, "oxygen_bond_angstrom": 2.213, "share_of_its_oxygens_on_Si": 0.32, "share_of_its_oxygens_on_Hf": 0.68}}, "Si_O_Si_bridges": 40, "oxygens_on_one_Si": 16, "O_O_bonds": 0}, "structure_from_the_learned_potentials": {"cell_angstrom": [10.5, 10.5, 29.0], "elements": "Si Si Si Si O Si O O O O O O O O Si O Si O O O O Si Si O Si O Si Si O Si O Si O O Si O O Si Si O Si O O O Si O Si O O O O O O O O Si O O O Si O O O O O O Si O O O Si O O O O Hf Hf Hf O O Hf O Hf O Hf O O Hf O O Hf Hf O O Hf Hf O O Hf Hf O O O O Hf O O Hf O Hf O O Hf O O O O O O O Hf O O O O Hf Hf O O O O O Hf Hf O O O O O O O O Hf Hf O O O O O O O Lu Lu La Lu Lu O O La Lu Lu O O O", "tags": "10110101010010101001100110010000001010010001110011011111001011010101111012222222211112211112212111111122111221212121221211121121221112221212222211111111111111111111", "positions_angstrom": [[5.676, 1.118, 10.765], [0.029, 0.477, 6.226], [2.49, 0.262, 16.15], [1.315, 1.147, 9.852], [0.359, 4.674, 5.586], [9.562, 2.643, 10.945], [9.82, 3.483, 7.608], [9.386, 1.159, 11.534], [0.684, 6.24, 7.796], [5.749, 2.627, 10.183], [0.181, 1.954, 5.574], [3.672, 9.9, 7.878], [0.458, 7.83, 12.761], [10.15, 7.222, 5.597], [4.75, 3.778, 9.538], [7.643, 7.976, 5.675], [10.325, 6.189, 9.222], [6.54, 6.491, 7.473], [8.519, 3.264, 5.306], [5.518, 0.1, 9.51], [0.629, 5.327, 10.313], [5.299, 6.483, 8.485], [2.772, 0.63, 7.276], [4.106, 7.022, 15.288], [8.379, 10.439, 11.249], [7.267, 3.893, 7.528], [9.726, 9.904, 8.746], [4.411, 5.604, 14.467], [4.418, 3.445, 7.977], [9.18, 8.419, 6.102], [9.658, 9.838, 5.426], [4.358, 3.107, 6.406], [4.987, 6.878, 5.394], [2.139, 1.494, 8.504], [9.777, 3.322, 13.951], [1.559, 10.446, 6.434], [4.495, 0.923, 11.844], [0.732, 6.16, 6.166], [6.57, 6.749, 5.885], [5.163, 7.973, 9.13], [3.713, 6.039, 6.057], [9.44, 8.628, 7.721], [3.912, 6.239, 7.661], [3.522, 9.559, 15.914], [4.448, 9.418, 9.221], [3.436, 9.381, 10.492], [8.556, 4.02, 8.483], [9.779, 0.637, 7.67], [8.751, 4.45, 14.577], [8.673, 6.59, 12.176], [2.232, 6.563, 5.664], [0.483, 2.528, 10.162], [5.468, 5.271, 9.555], [8.887, 9.16, 12.108], [8.476, 3.19, 9.891], [9.728, 7.749, 11.721], [7.074, 5.351, 5.235], [8.817, 5.601, 8.806], [0.816, 3.624, 14.323], [9.993, 3.36, 5.997], [10.034, 7.603, 10.11], [0.911, 10.454, 15.774], [3.708, 4.437, 5.709], [0.552, 10.209, 9.635], [3.584, 1.677, 6.318], [9.724, 3.549, 12.291], [7.146, 3.866, 5.903], [3.441, 3.813, 10.442], [2.065, 0.988, 11.269], [8.428, 10.032, 9.691], [3.216, 10.423, 11.748], [5.812, 2.971, 5.673], [5.814, 4.229, 18.568], [0.614, 6.802, 23.713], [7.618, 6.801, 23.706], [4.117, 0.183, 22.235], [5.866, 2.847, 23.336], [7.617, 0.184, 22.237], [5.867, 4.318, 21.943], [9.369, 6.846, 21.75], [9.366, 2.847, 23.342], [8.193, 9.937, 15.773], [2.69, 1.622, 19.582], [0.875, 5.77, 20.003], [0.534, 9.848, 18.213], [5.868, 6.845, 21.75], [9.367, 4.318, 21.951], [7.832, 6.034, 13.835], [1.156, 4.802, 17.364], [7.71, 8.454, 19.109], [8.56, 1.351, 16.257], [7.617, 5.432, 22.232], [7.613, 3.995, 23.763], [2.147, 0.65, 17.782], [0.617, 5.434, 22.238], [6.023, 2.537, 19.823], [5.925, 9.282, 17.284], [8.046, 3.055, 19.463], [7.731, 8.263, 17.002], [2.333, 4.638, 19.057], [3.936, 5.65, 20.164], [4.335, 4.318, 15.405], [2.363, 1.598, 21.753], [2.366, 9.571, 21.951], [9.178, 7.205, 19.701], [3.015, 3.053, 17.91], [6.26, 6.701, 17.417], [0.615, 0.185, 22.238], [5.868, 1.595, 21.752], [5.741, 6.194, 19.345], [2.363, 6.849, 21.754], [9.873, 8.615, 17.068], [4.117, 5.433, 22.234], [5.913, 5.753, 13.828], [4.118, 6.8, 23.708], [9.188, 6.394, 17.891], [9.366, 9.569, 21.946], [4.118, 3.992, 23.761], [3.054, 6.363, 17.995], [5.868, 9.567, 21.946], [5.862, 9.929, 19.229], [7.602, 5.793, 20.088], [7.299, 0.503, 20.139], [0.616, 1.552, 23.713], [4.044, 2.93, 20.207], [9.721, 1.982, 19.573], [2.366, 2.846, 23.338], [6.985, 2.494, 16.371], [7.615, 9.243, 23.763], [0.614, 9.244, 23.764], [0.727, 0.429, 20.052], [4.724, 8.084, 19.234], [4.161, 8.012, 17.063], [2.365, 8.097, 23.34], [4.117, 9.242, 23.762], [0.617, 3.995, 23.765], [1.002, 2.956, 19.578], [7.617, 1.552, 23.712], [5.465, 1.313, 18.379], [4.116, 1.55, 23.707], [2.367, 4.319, 21.949], [9.366, 1.598, 21.756], [5.867, 8.095, 23.336], [9.366, 8.096, 23.336], [3.075, 1.672, 15.629], [8.3, 7.37, 15.164], [2.873, 9.623, 13.057], [2.21, 8.594, 17.862], [1.05, 7.502, 15.285], [3.256, 5.742, 13.29], [9.387, 0.59, 18.135], [4.772, 2.71, 16.655], [0.854, 6.854, 17.219], [8.004, 4.441, 17.468], [10.044, 8.948, 14.867], [1.333, 3.03, 16.355], [0.362, 8.314, 19.568], [4.035, 0.056, 20.126], [1.866, 4.28, 11.839], [2.585, 7.664, 19.816], [2.456, 7.734, 13.786], [9.301, 1.869, 14.465], [9.769, 2.816, 17.135], [6.959, 0.583, 11.603]]}, "structure_after_r2SCAN": {"cell_angstrom": [10.5, 10.5, 29.0], "elements": "Si Si Si Si O Si O O O O O O O O Si O Si O O O O Si Si O Si O Si Si O Si O Si O O Si O O Si Si O Si O O O Si O Si O O O O O O O O Si O O O Si O O O O O O Si O O O Si O O O O Hf Hf Hf O O Hf O Hf O Hf O O Hf O O Hf Hf O O Hf Hf O O Hf Hf O O O O Hf O O Hf O Hf O O Hf O O O O O O O Hf O O O O Hf Hf O O O O O Hf Hf O O O O O O O O Hf Hf O O O O O O O Lu Lu La Lu Lu O O La Lu Lu O O O", "tags": "10110101010010101001100110010000001010010001110011011111001011010101111012222222211112211112212111111122111221212121221211121121221112221212222211111111111111111111", "positions_angstrom": [[5.661, 1.133, 10.76], [0.029, 0.477, 6.226], [2.312, 0.149, 15.785], [1.284, 1.171, 9.826], [0.359, 4.674, 5.586], [9.51, 2.619, 10.89], [9.82, 3.483, 7.608], [9.388, 1.139, 11.501], [0.684, 6.24, 7.796], [5.738, 2.641, 10.19], [0.181, 1.954, 5.574], [3.672, 9.9, 7.878], [0.446, 7.893, 12.596], [10.15, 7.222, 5.597], [4.746, 3.785, 9.531], [7.643, 7.976, 5.675], [10.318, 6.198, 9.197], [6.54, 6.491, 7.473], [8.519, 3.264, 5.306], [5.511, 0.099, 9.52], [0.58, 5.356, 10.32], [5.299, 6.483, 8.485], [2.772, 0.63, 7.276], [4.098, 6.943, 15.031], [8.351, 10.442, 11.223], [7.267, 3.893, 7.528], [9.726, 9.904, 8.746], [4.371, 5.556, 14.166], [4.418, 3.445, 7.977], [9.18, 8.419, 6.102], [9.658, 9.838, 5.426], [4.358, 3.107, 6.406], [4.987, 6.878, 5.394], [2.139, 1.494, 8.504], [9.687, 3.307, 13.839], [1.559, 10.446, 6.434], [4.488, 0.922, 11.847], [0.732, 6.16, 6.166], [6.57, 6.749, 5.885], [5.144, 7.972, 9.143], [3.713, 6.039, 6.057], [9.44, 8.628, 7.721], [3.912, 6.239, 7.661], [3.303, 9.397, 15.592], [4.438, 9.423, 9.224], [3.401, 9.422, 10.476], [8.556, 4.02, 8.483], [9.779, 0.637, 7.67], [8.636, 4.408, 14.468], [8.691, 6.561, 11.993], [2.232, 6.563, 5.664], [0.42, 2.535, 10.094], [5.475, 5.27, 9.55], [8.835, 9.136, 12.063], [8.413, 3.156, 9.854], [9.712, 7.758, 11.59], [7.074, 5.351, 5.235], [8.817, 5.601, 8.806], [0.724, 3.592, 14.204], [9.993, 3.36, 5.997], [10.036, 7.658, 9.996], [0.742, 10.354, 15.411], [3.708, 4.437, 5.709], [0.542, 10.22, 9.643], [3.584, 1.677, 6.318], [9.614, 3.568, 12.202], [7.146, 3.866, 5.903], [3.427, 3.802, 10.411], [2.058, 1.082, 11.232], [8.408, 10.045, 9.664], [3.171, 10.482, 11.711], [5.812, 2.971, 5.673], [5.66, 4.179, 18.286], [0.46, 6.744, 23.388], [7.464, 6.744, 23.38], [3.963, 0.125, 21.91], [5.712, 2.79, 23.01], [7.463, 0.127, 21.912], [5.713, 4.26, 21.618], [9.215, 6.789, 21.425], [9.212, 2.79, 23.017], [8.026, 9.854, 15.453], [2.551, 1.537, 19.243], [0.781, 5.688, 19.68], [0.371, 9.739, 17.923], [5.714, 6.788, 21.425], [9.213, 4.261, 21.626], [7.749, 5.935, 13.561], [1.058, 4.688, 17.076], [7.534, 8.378, 18.801], [8.396, 1.228, 16.021], [7.463, 5.375, 21.907], [7.459, 3.938, 23.438], [1.94, 0.593, 17.408], [0.463, 5.377, 21.913], [5.847, 2.484, 19.507], [5.762, 9.225, 16.963], [7.871, 2.97, 19.201], [7.57, 8.202, 16.683], [2.246, 4.548, 18.763], [3.802, 5.605, 19.852], [4.328, 4.23, 15.045], [2.209, 1.541, 21.428], [2.212, 9.513, 21.626], [9.01, 7.152, 19.386], [2.924, 2.958, 17.58], [6.13, 6.63, 17.122], [0.461, 0.128, 21.913], [5.714, 1.538, 21.427], [5.607, 6.145, 19.044], [2.209, 6.792, 21.429], [9.708, 8.52, 16.779], [3.963, 5.376, 21.909], [5.835, 5.714, 13.463], [3.964, 6.742, 23.383], [9.067, 6.292, 17.609], [9.212, 9.512, 21.621], [3.964, 3.935, 23.436], [2.94, 6.293, 17.67], [5.714, 9.51, 21.621], [5.7, 9.863, 18.912], [7.459, 5.727, 19.772], [7.123, 0.42, 19.817], [0.462, 1.495, 23.388], [3.854, 2.892, 19.896], [9.576, 1.93, 19.173], [2.212, 2.789, 23.013], [6.842, 2.378, 16.115], [7.461, 9.186, 23.438], [0.46, 9.187, 23.438], [0.573, 0.377, 19.712], [4.585, 8.021, 18.931], [4.026, 7.924, 16.787], [2.211, 8.04, 23.014], [3.963, 9.184, 23.437], [0.463, 3.938, 23.44], [0.9, 2.877, 19.228], [7.463, 1.495, 23.387], [5.261, 1.252, 18.075], [3.962, 1.493, 23.382], [2.213, 4.262, 21.624], [9.212, 1.541, 21.431], [5.713, 8.038, 23.01], [9.212, 8.039, 23.011], [2.933, 1.548, 15.275], [8.129, 7.269, 14.888], [2.745, 9.711, 13.003], [2.045, 8.527, 17.59], [0.92, 7.388, 15.038], [3.172, 5.76, 13.055], [9.181, 0.432, 17.846], [4.624, 2.579, 16.286], [0.707, 6.733, 16.951], [7.817, 4.376, 17.199], [9.905, 8.843, 14.563], [1.172, 2.846, 16.204], [0.197, 8.24, 19.3], [3.864, -0.026, 19.809], [1.829, 4.232, 11.798], [2.442, 7.592, 19.512], [2.421, 7.77, 13.665], [9.232, 1.843, 14.323], [9.596, 2.69, 17.035], [6.95, 0.611, 11.598]]}, "run_times": ["melt and quench of 2 cells with the learned potential PET-MAD, 64 runs (164 atoms): 2,063 to 4,478 s each on 4 vCPUs (AMD EPYC, Intel Xeon).", "r²SCAN relaxation, 128 runs (164 atoms): 134 to 1,118 s each on 16 vCPUs (AMD EPYC, Intel Xeon).", "HSE06 single point, 4 runs (164 atoms): 460 to 933 s each on 16 vCPUs (AMD EPYC, Intel Xeon)."]}